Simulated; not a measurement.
{"formula": "ScPt2In", "space_group": "P4/mmm", "property": "orbital make-up of the electronic states", "method": {"name": "r²SCAN, with Löwdin's projections of the states", "program": "our DFT code", "known_error": "In our tests on 61 crystals, our DFT code and VASP agreed within 0.05 eV on a centre and 1 point on a share nine times in ten, but another choice of orbitals often changes a share by 10 to 60% of itself, and typically moves a centre by 0.1 eV, or by 0.3 for an early metal's d and 0.7 for a metal's p."}, "notes": ["Our DFT code projects the states on free atoms' orbitals, made orthogonal by Löwdin's method, and our own script averages over energy, so counts and shares are approximate.", "A shell's centre is the mean energy of the middle 80% of its filled states, over all its element's atoms, and its marks are the means around their 10% and 90% points. Its count includes its share of the bonds, so a formally empty shell has one too.", "Energies are from the Fermi level, and states are counted down to −12 eV, or −17 for Sc 3d, In 5s and In 5p. A shell may have gaps between its marks, so its centre is a mean and needn't be a level. Weight in a distant band can pull a mark far out, and the centre too.", "Densities of states are of both spins, and are converged to about 5%, except beside narrow peaks and in dips. Those at the Fermi level are averaged over about 0.1 eV, so beside a steep edge they take in its tail.", "The rest of the states lies in shells that aren't named, such as most elements' outer s, or in no orbital, as between the atoms. Most metals' empty p shells aren't projected on, so their neighbours' counts and shares take in part of that weight.", "The d shell of Sc is wide enough to take in part of the neighbours' states, so its weight in the filled states and at the Fermi level can be too high.", "These states are calculated without spin–orbit coupling, which would split In 5p and Pt 5d."], "caution": "The crystal's structure or ground state is in some doubt; see the notes after the results.", "values": {"filled_shells": {"Sc 3d": {"electrons_per_atom": 1.8, "centre_eV": -3.13, "lower_mark_eV": -5.4, "upper_mark_eV": -0.6}, "Pt 5d": {"electrons_per_atom": 9.0, "centre_eV": -3.73, "lower_mark_eV": -5.2, "upper_mark_eV": -2.2}, "In 5s": {"electrons_per_atom": 1.2, "centre_eV": -6.63, "lower_mark_eV": -9.4, "upper_mark_eV": -1.4}, "In 5p": {"electrons_per_atom": 2.2, "centre_eV": -4.28, "lower_mark_eV": -7.8, "upper_mark_eV": -0.7}}, "states_at_the_fermi_level_per_eV_per_atom": 0.41, "mean_states_per_eV_per_atom_in_ranges_from_the_fermi_level": {"−1.5 to 0 eV": 0.32, "−0.3 to 0 eV": 0.33, "0 to 0.3 eV": 0.54, "0 to 1.5 eV": 0.5}, "shares_at_the_fermi_level_percent": {"Sc 3d": 30, "Pt 5d": 29, "In 5p": 22, "In 5s": 6, "the rest": 14}, "states_at_the_fermi_level_per_eV_per_atom_of_its_element": {"Sc 3d": 0.49, "Pt 5d": 0.24, "In 5s": 0.094, "In 5p": 0.35}}, "structure": {"cell": {"a": 3.452, "c": 5.921}, "sites": [["Sc", "1a", 0, 0, 0], ["Pt", "2h", 0.5, 0.5, 0.2478], ["In", "1b", 0, 0, 0.5]], "relaxed_in": "r²SCAN", "starting_structure": "a calculated one from the Alexandria database"}, "ground_state": {"method": "r²SCAN", "program": "our DFT code", "energy_above_hull_meV_per_atom": 43, "magnetic_order": "none"}, "notes_on_the_results": {"notes": ["Within 1.5 eV of the Fermi level the density of states, per eV and atom and averaged over about 0.1 eV, is highest (0.94) at the upper end of that range. Within 1.5 eV of the Fermi level it is lowest (0.29) at −0.55 eV.", "The remaining notes are on the crystal's structure and ground state.", "The crystal's relaxation began in space group Pmmm with 4 atoms in the primitive cell, and ended within 0.03 Å of the higher symmetry of space group P4/mmm.", "The crystal lies 43 meV per atom above another structure of this formula, one from our own calculations in space group Pmma.", "Another structure of this formula, one from the Materials Project in space group Fm-3m, lies 32 meV per atom below the crystal."]}, "run_times": {"this_property": ["Our DFT code, r²SCAN single point with density of states (4 atoms, 600 k-points, 3,971-point k-mesh for the density of states): 64 s on 4 vCPUs (Intel Xeon)."]}}